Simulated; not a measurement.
{"formula": "NdNbO4", "space_group": "C2/c", "property": "quasiparticle band gap", "method": {"name": "G₀W₀ from r²SCAN, without phonons or spin–orbit coupling", "program": "our DFT code", "known_error": "In our tests on 47 oxides of early transition metals, G₀W₀ from r²SCAN was nearly always too wide: by 0.3 eV on average against ten band gaps, and by 1.2 against 37 edges of absorption. With Ti, V or Cr that is probably partly because our basis is incomplete."}, "notes": ["The 4f electrons of Nd are held in the core, so this is the gap between the other bands, and any 4f level inside it is missed. There is no harder PAW file with that core, so every run has the usual one for Nd.", "Excitons absorb light below this gap: by some tens of meV in a covalent semiconductor, by up to several tenths of an eV in an oxide, and by 1 to 4 eV where molecular ions or separate groups, such as NO₂⁻ or VO₄³⁻, hold them.", "Our DFT code gives the quasiparticle levels, and our own scripts extrapolate them in plane waves and k-points and interpolate them onto a denser mesh of k-points.", "Coordinates of k are in the reciprocal axes of the conventional cell.", "The remaining notes are on the crystal's structure and ground state.", "Nd is calculated as trivalent, with its 4f electrons held in the core, so their moment and levels are left out. Its PAW file is pslibrary's, regenerated with an added f projector that was set by agreement with VASP."], "caution": "Some of these results are doubtful; see the notes after them.", "values": {"band_gap_eV": 5.84, "gap_type": "indirect, but nearly direct", "valence_top_at": "Γ", "conduction_bottom_at": "zone-boundary point k = (0, 1, 0)", "least_direct_gap_eV": 5.89, "least_direct_gap_at": "zone-boundary point k = (0, 1, 0)", "numerical_error_eV": 0.08, "quasiparticle_weight_at_valence_top": 0.76, "quasiparticle_weight_at_conduction_bottom": 0.81, "gap_between_the_same_states_in_r²SCAN_eV": 4.23, "gap_between_the_same_states_with_bare_exchange_eV": 14.7}, "structure": {"cell": {"a": 7.303, "b": 11.363, "c": 5.197, "beta": 131.76}, "sites": [["Nd", "4e", 0, 0.1284, 0.25], ["Nb", "4e", 0, 0.608, 0.25], ["O", "8f", 0.1527, 0.2928, 0.6598], ["O", "8f", 0.2421, 0.4665, 0.1852]], "relaxed_in": "r²SCAN", "starting_structure": "a measured one from the Crystallography Open Database"}, "ground_state": {"method": "r²SCAN", "program": "our DFT code", "energy_above_hull_meV_per_atom": 0, "band_gap_eV": 4.23, "magnetic_order_without_4f_moments": "none"}, "notes_on_the_results": {"notes": ["Other k-points, in another valley or along a flat band, lie so near an edge in energy that whether the gap is direct is too close to tell. Taken at face value, the valence band is 0.02 eV lower at a point near k = (0, 0.5, 0) than at Γ.", "On 32 k-points, with the screening and the empty bands cut off at 100 eV, G₀W₀'s gap is an unconverged 5.52 eV. Extrapolating the mesh, from 16 and 32 points, changes that by −0.01 eV. Extrapolating the basis, by runs with harder PAW files and cutoffs of up to 260 eV on a coarser mesh, and by a remainder that is fitted to higher cutoffs in small cells, changes it by +0.32 eV. The numerical error is about ±0.08 eV, mostly from the basis."]}, "run_times": {"this_property": ["Our DFT code, G₀W₀@r²SCAN quasiparticle energies with their ground state, 5 runs (12 atoms): from 9 s (6 k-points, 413 bands, 100 eV screening cutoff) to 40 s (32 k-points, 413 bands, 100 eV screening cutoff) on 4 vCPUs (AMD EPYC), summing to 1.9 min.", "Our DFT code, G₀W₀@r²SCAN quasiparticle energies with their ground state (12 atoms, 6 k-points, 1,579 bands, 260 eV screening cutoff): 24 s on 16 vCPUs (AMD EPYC).", "Our DFT code, r²SCAN single point with band energies (12 atoms, 60 k-points, bands at 13 k-points): 7 s on 4 vCPUs (AMD EPYC).", "Together these used 14 vCPU-minutes."]}}